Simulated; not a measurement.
{"series": "The resistivity of Si in place of an atom in conductors for wiring (those whose own defects typically add over 60 µΩ·cm per at.%)", "what_changes": "the conductor, and the site in a compound", "about": "These values are gathered from the members' own records, and the series may have further members that aren't given here. A pair of members is compared in the methods that have both. The methods disagree on it if two put it in opposite orders, each by more than any stated margin, and it's otherwise too close to tell if one is within that margin. Signs are counted likewise. A percentage is null where the mean size is within the margin. Agreement between methods doesn't show that they're right.", "quantities": [{"quantity": "the added resistivity in the dilute limit, in µΩ·cm per at.%, as a mean over directions", "methods_and_checks": ["The cold residual resistivity of a lone relaxed defect, by plane-wave PAW DFT, with no spin–orbit coupling. This method passed its lab check on elemental metals. The main method differed from the measured residual resistivities of 67 solutes and vacancies, in 12 elemental metals, by 30% on average, where our limit for passing is 35%. The 6 vacancies were off by a factor of 1.6 on average (5 too high), and the 12 solutes in cobalt by a factor of 1.6 on average (11 too low). The worst was a magnetic solute, too low by a factor of 4.9 in r²SCAN, but within a quarter in three other functionals. The main method differed from 6 less certain values, among them Ru's only two, by a factor of 2.3 on average. We found no measurement for Rh, Ir or a compound."], "members": [{"member": "Al3Nb: Si on the Al site 2b", "note": "Its final runs have a smearing of 0.03 eV, in place of our usual 0.1, unless this note says otherwise. Defects add very much in this crystal, as they do in semimetals. The value is only the slope at vanishing concentration, with the pure, cold crystal's Fermi level. A whole at.% would shift and blur the bands, and may add far less, as it may at room temperature. The small cell's value is 54% higher, so the large one's may not have converged. In r²SCAN, PBEsol, RPBE and LAK the program warns that the defect's disturbance fills the supercell.", "r²SCAN": 14.4, "PBEsol": 12.9, "RPBE": 13.2, "LAK": 16.5}, {"member": "Al3Nb: Si on the Al site 4d", "note": "Its final runs have a smearing of 0.03 eV, in place of our usual 0.1, unless this note says otherwise. Defects add very much in this crystal, as they do in semimetals. The value is only the slope at vanishing concentration, with the pure, cold crystal's Fermi level. A whole at.% would shift and blur the bands, and may add far less, as it may at room temperature. The small cell's value is 72% higher, so the large one's may not have converged. In r²SCAN, PBEsol, RPBE and LAK the program warns that the defect's disturbance fills the supercell.", "r²SCAN": 13.6, "PBEsol": 11.0, "RPBE": 11.4, "LAK": 16.4}, {"member": "Al3Nb: Si on the Nb site", "note": "Its final runs have a smearing of 0.03 eV, in place of our usual 0.1, unless this note says otherwise. Defects add very much in this crystal, as they do in semimetals. The value is only the slope at vanishing concentration, with the pure, cold crystal's Fermi level. A whole at.% would shift and blur the bands, and may add far less, as it may at room temperature. The small cell's value is 15% higher, so the large one's may not have converged. In r²SCAN it lies 1.0 eV above two separate defects, Si on the Al site 4d and Al on the Nb site, so it's probably only metastable against parting into those.", "r²SCAN": 659.0, "PBEsol": 602.0, "RPBE": 586.0, "LAK": 673.0}], "agreement": {"margin": 0.1, "all methods": {"on_each_member's_sign": {"agree": 3, "disagree": 0}, "on_each_pair's_order": {"agree": 2, "disagree": 0, "too_close_to_tell": 1}}, "PBEsol against r²SCAN": {"on_each_member's_sign": {"agree": 3, "disagree": 0}, "on_each_pair's_order": {"agree": 3, "disagree": 0}, "mean_difference": -20.4, "mean_absolute_difference_as_percent_of_the_mean_size": 8.9, "mean_absolute_difference_in_changes_between_members_as_percent_of_their_mean_size": 8.6}, "RPBE against r²SCAN": {"on_each_member's_sign": {"agree": 3, "disagree": 0}, "on_each_pair's_order": {"agree": 3, "disagree": 0}, "mean_difference": -25.5, "mean_absolute_difference_as_percent_of_the_mean_size": 11.1, "mean_absolute_difference_in_changes_between_members_as_percent_of_their_mean_size": 11.1}, "LAK against r²SCAN": {"on_each_member's_sign": {"agree": 3, "disagree": 0}, "on_each_pair's_order": {"agree": 2, "disagree": 0, "too_close_to_tell": 1}, "mean_difference": 6.3, "mean_absolute_difference_as_percent_of_the_mean_size": 2.8, "mean_absolute_difference_in_changes_between_members_as_percent_of_their_mean_size": 1.8}}}]}